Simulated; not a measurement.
{"formula": "YMgNi4", "space_group": "F-43m", "property": "shifts of the vibrations at Γ with pressure", "method": {"name": "harmonic modes at Γ, from force constants by displacements in r²SCAN, in cells with 2% less and more volume, with the shape and atoms relaxed, in the same magnetic order", "program": "The DFT code, with our own scripts for the modes and their slopes", "known_error": "In our only test on a metal, Sb, the slope was nearly twice the measured one, while in 14 insulators without moments, half of 62 measured slopes, all under 10 cm⁻¹ per GPa, were met within 0.4."}, "notes": ["A Grüneisen parameter is −d ln ν/d ln V, and a slope is that times the frequency over the bulk modulus, both at zero pressure and 0 K.", "In our tests, two codes' Grüneisen parameters differed by up to 0.15 for lines above 170 cm⁻¹, and mostly by up to 0.4 for those from 90 to 150, and none under 90 was compared. For a line near 90 cm⁻¹ that pressure softens fast, they were −5.9 and −4.4.", "In our tests on 20 non-magnetic metals in r²SCAN, 1.5 times the k-points along each axis changed the highest line's Grüneisen parameter by 3% or less in 18, and by 10 and 14% in the other two.", "The k-points can move a metal's low modes far: in our tests a denser mesh raised one by half in one metal, and made a large imaginary one real in another."], "caution": "Some of these results are doubtful; see the notes after them.", "structure": {"cell": {"a": 6.944}, "sites": [["Y", "4a", 0, 0, 0], ["Mg", "4c", 0.25, 0.25, 0.25], ["Ni", "16e", 0.6236, 0.6236, 0.6236]], "relaxed_in": "r²SCAN", "starting_structure": "a calculated one from the Materials Project"}, "values": {"highest_mode_slope_cm-1_per_GPa": 5.5, "highest_mode_gruneisen_parameter": 2.45, "least_gruneisen_parameter_of_modes_from_50_cm-1": 0.7, "modes": [{"frequency_cm-1": 149, "symmetry": "T1", "allowed_in": "neither Raman nor infrared", "gruneisen_parameter": 0.7, "slope_cm-1_per_GPa": 0.8, "kinetic_energy_and_motion": "Ni 100%"}, {"frequency_cm-1": 159, "symmetry": "T2", "allowed_in": "Raman and infrared", "gruneisen_parameter": 1.9, "slope_cm-1_per_GPa": 2.3, "kinetic_energy_and_motion": "Y 49%, Ni 39%"}, {"frequency_cm-1": 200, "symmetry": "E", "allowed_in": "Raman", "gruneisen_parameter": 2.21, "slope_cm-1_per_GPa": 3.4, "kinetic_energy_and_motion": "Ni 100%"}, {"frequency_cm-1": 241, "symmetry": "T2", "allowed_in": "Raman and infrared", "gruneisen_parameter": 2.32, "slope_cm-1_per_GPa": 4.2, "kinetic_energy_and_motion": "Ni 93%"}, {"frequency_cm-1": 262, "symmetry": "T2", "allowed_in": "Raman and infrared", "gruneisen_parameter": 1.35, "slope_cm-1_per_GPa": 2.7, "kinetic_energy_and_motion": "Mg 80%, Y 20%"}, {"frequency_cm-1": 298, "symmetry": "A1", "allowed_in": "Raman", "gruneisen_parameter": 2.45, "slope_cm-1_per_GPa": 5.5, "kinetic_energy_and_motion": "Ni 100%"}], "bulk_modulus_GPa": 132}, "ground_state": {"method": "r²SCAN", "program": "dft", "energy_above_hull_meV_per_atom": 0, "magnetic_order": "ferromagnetic", "kind_of_order_is_decided_in_this_method": false}, "notes_on_the_results": {"notes": ["If it's really a metal, free electrons largely hide the infrared lines.", "A separate calculation of its harmonic spectrum, by frozen waves, found no imaginary mode at its own wavevectors.", "The remaining notes are on the crystal's structure and ground state.", "The magnetic order is undecided, since the lowest states are too close to rank with confidence. DFT often gives a metal weak moments that the real one lacks, so this one's may not be real."]}, "run_times": {"this_property": ["r²SCAN relaxation in a fixed cell, 3 runs (6 atoms, 1,024 k-points, spin-polarised): from 8 s (1 step) to 12 s (3 steps) on 16 vCPUs (AMD EPYC), summing to 29 s.", "r²SCAN finite-difference Γ-point phonons with their ground state, 3 runs (6 atoms, 1,024 k-points, spin-polarised): 2.1 to 3.5 min each on 16 vCPUs (AMD EPYC), summing to 8.3 min.", "Together these used 2.3 vCPU-hours."]}}